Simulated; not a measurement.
{"formula": "BaCo(PO4)F", "space_group": "P2_12_12_1", "property": "magnetic ground state among collinear orders", "method": {"name": "r²SCAN+U (U = 2.3 eV on Co)", "program": "dft", "known_error": "On oxides and halides with a U in our tests, it told rightly whether a magnet has a net moment or is an antiferromagnet in 158 of 184, missed measured ordered moments by 0.3 μB on average, and gave an order to 10 of 11 that really have none."}, "notes": ["The moments are spins alone, and a site's is that within a sphere whose radius is about 0.4 of its atom's shortest bond.", "In our tests on oxides, the gap in r²SCAN with a U missed measured ones by 0.5 eV on average, and was about as often too wide as too narrow."], "caution": "Some of these results are doubtful; see the notes after them.", "structure": {"cell": {"a": 4.822, "b": 9.057, "c": 9.695}, "sites": [["Ba", "4a", 0.0166, 0.2395, 0.3101], ["Co", "4a", 0.0232, 0.4496, 0.9129], ["P", "4a", 0.0361, 0.0768, 0.9049], ["O", "4a", 0.0452, 0.7368, 0.6288], ["O", "4a", 0.0499, 0.5361, 0.4457], ["O", "4a", 0.0989, 0.4743, 0.7017], ["O", "4a", 0.1447, 0.9411, 0.3947], ["F", "4a", 0.0192, 0.1717, 0.5753]], "relaxed_in": "r²SCAN+U (U = 2.3 eV on Co)", "starting_structure": "a measured one from the Crystallography Open Database"}, "values": {"magnetic_order": "antiferromagnetic", "kind_of_order_is_decided_in_this_method": true, "net_moment_μB_per_formula_unit": 0.0, "site_moments_μB": {"Co": [2.58, -2.58], "F": [0.03, -0.03]}, "list_of_orders": [{"order": "the ground state's order (spins opposed in half of the Co–Co pairs at 4.66 Å, none at 5.40 Å and half at 5.53 Å)", "energy_meV_per_magnetic_atom": -3.9}, {"order": "spins opposed in half of the Co–Co pairs at 4.66 Å, half at 5.40 Å and all at 5.53 Å", "energy_meV_per_magnetic_atom": -3.9}, {"order": "spins opposed in half of the Co–Co pairs at 4.66 Å, half at 5.40 Å and half at 5.53 Å", "energy_meV_per_magnetic_atom": -3.8}, {"order": "spins opposed in half of the Co–Co pairs at 4.66 Å, all at 5.40 Å and half at 5.53 Å", "energy_meV_per_magnetic_atom": -3.7}, {"order": "spins opposed in all of the Co–Co pairs at 4.66 Å, none at 5.40 Å and all at 5.53 Å", "energy_meV_per_magnetic_atom": -0.1}, {"order": "parallel spins", "energy_meV_per_magnetic_atom": 0}]}, "ground_state": {"method": "r²SCAN+U", "program": "dft", "energy_above_hull_meV_per_atom": 0}, "notes_on_the_results": {"notes": ["By their coarse meshes of k-points, the list's energies can be several meV off.", "Spins are opposed in half of the Co–Co pairs at 4.66 Å and in all at 4.82 Å. The spins form (110) layers 1.9 to 2.3 Å apart, two up and two down.", "This is the lowest state found from 13 collinear starts. The list's distances and energies, per Co, are from rougher runs with fewer k-points, on the structure relaxed from parallel spins. With the full k-points, and relaxed only where that promised a gain, this state lies 3.7 meV per Co below parallel spins. Relaxing this order promised next to no gain, so its structure is the one to which the parallel start relaxed. The list leaves out further states, from −3.5 up.", "The electrons with a U may settle in several states, and this is the lowest that a search found in this cell."]}}